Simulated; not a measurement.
{"formula": "Ta2Nb2C3", "space_group": "C2/m", "property": "relaxed structure and formation energy", "method": {"name": "r²SCAN", "program": "dft", "known_error": "On alloys and other crystals with few anions or none in our tests, it missed measured formation enthalpies by 0.05 eV per atom and volumes by 1.5% on average. Its competing phases and elements may have used any of our builds. Put on one zero, their energies agreed within 0.13 meV per atom in nine of ten, but about one magnetic run in fifty ended in another state."}, "notes": ["A learned potential took the relaxation's first steps, and DFT finished it. No distortion of lower symmetry was looked for, except any that an order of spins or orbitals brings, so the crystal may be unstable against one.", "The values with spin–orbit coupling rest on a further run, with no atom moved. All the others leave it out.", "The hull is built from a list of measured and predicted phases of these elements, in the same method. Most of those were relaxed by a learned potential and then loosely by DFT, which in a few left the potential's cell as it was.", "In our tests the cohesive energies of 22 transition metals missed by 0.4 eV per atom on average, and a compound carries its elements' errors in proportion.", "The states at the Fermi level are averaged over about 0.1 eV.", "A label such as C1 counts that element's sites, in the structure's order.", "The formation energy is relative to bcc Ta, bcc Nb and graphite."], "structure": {"cell": {"a": 10.377, "b": 3.159, "c": 5.423, "beta": 100.8}, "sites": [["Ta", "4i", 0.1304, 0, 0.3692], ["Nb", "4i", 0.3746, 0, 0.1207], ["C", "2a", 0, 0, 0], ["C", "4i", 0.2541, 0, 0.7493]], "relaxed_in": "r²SCAN", "before_relaxation": {"source": "a calculated one from the Alexandria database", "space_group": "C2/m", "cell": {"a": 10.431, "b": 3.174, "c": 5.453, "beta": 100.71}, "sites": [["Ta", "4i", 0.1306, 0, 0.3691], ["Nb", "4i", 0.3746, 0, 0.1192], ["C", "2a", 0, 0, 0], ["C", "4i", 0.2538, 0, 0.7475]]}}, "values": {"formation_energy_eV_per_atom": -0.675, "energy_above_hull_meV_per_atom": 31, "cohesive_energy_eV_per_atom": 8.05, "band_gap_eV": 0.0, "states_at_fermi_level_per_eV_per_atom": 0.39, "unenhanced_sommerfeld_coefficient_mJ_per_K2_per_mol_of_atoms": 0.91, "density_g_per_cm3": 11.1, "volume_Å3_per_atom": 12.47, "magnetic_order": "none", "formation_energy_with_spin_orbit_eV_per_atom": -0.675, "band_gap_with_spin_orbit_eV": 0.0, "states_at_fermi_level_with_spin_orbit_per_eV_per_atom": 0.39, "dimensions_of_bonding": 3, "is_polar": false, "nearest_neighbours_Å": {"Ta–C": 2.15, "Nb–C": 2.16}, "neighbours": {"Ta": "4 C (2 at 2.15, 1 at 2.20 and 1 at 2.21 Å), 5 Ta (2 at 3.06, 2 at 3.16 and 1 at 3.28 Å) and 7 Nb (3 at 3.08, 2 at 3.17 and 2 at 3.19 Å)", "Nb": "5 C (1 at 2.16, 2 at 2.22 and 2 at 2.26 Å), 7 Ta (3 at 3.08, 2 at 3.17 and 2 at 3.19 Å) and 5 Nb (2 at 3.10, 1 at 3.13 and 2 at 3.16 Å)", "C1": "2 Ta at 2.20 Å and 4 Nb at 2.22 Å", "C2": "3 Ta (2 at 2.15 and 1 at 2.21 Å) and 3 Nb (1 at 2.16 and 2 at 2.26 Å)"}, "lowest_mixture_of_other_formulas": [{"formula": "Nb6C5", "space_group": "P3_112", "share_of_atoms": 0.524, "formation_energy_eV_per_atom": -0.702, "structure_is_by_analogy": true}, {"formula": "Ta4C3", "space_group": "R-3m", "share_of_atoms": 0.333, "formation_energy_eV_per_atom": -0.715, "structure_is_from": "our own calculations"}, {"formula": "Ta2C", "space_group": "P-3m1", "share_of_atoms": 0.143, "formation_energy_eV_per_atom": -0.698, "structure_is_from": "the Materials Project"}], "energy_above_that_mixture_meV_per_atom": 31}, "notes_on_the_results": {"notes": ["Through its 4 C, Ta shares edges with 2 Ta and 3 Nb, and corners with 3 Ta (Ta–C–Ta 94 to 180°) and 7 Nb. Through its 5 C, Nb shares edges with 3 Ta and 5 Nb, and corners with 7 Ta and 2 Nb (Nb–C–Nb 180°).", "Another structure of this formula, one from Alexandria in space group C2/m too but with its atoms arranged differently, lies 21 meV per atom below the crystal. That structure has a formation energy of −0.696 eV per atom and 12.5 Å³ per atom, and is listed with 7 atoms in its primitive cell. On its own mesh of k-points, that structure's gap is zero in r²SCAN.", "No lower state came from starting with parallel or opposed spins."]}, "run_times": {"relaxation_and_ground_state": ["The learned potential PET-MAD, first guess at the structure, which DFT may not use (7 atoms): 14 s on 4 vCPUs (AMD EPYC).", "r²SCAN single point, 9 runs (7 atoms): from 8 s (480 k-points, light settings) to 25 s (432 k-points, spin-polarised, light settings) on 4 vCPUs (AMD EPYC), summing to 2.2 min.", "r²SCAN single point, 4 runs (14 atoms, spin-polarised, light settings): from 11 s to 16 s (both of those: 216 k-points) on 16 vCPUs (AMD EPYC), summing to 53 s.", "r²SCAN relaxation, 2 runs (7 atoms): 7 s (432 k-points, 5 steps) and 12 s (1,024 k-points, 4 steps) on 16 vCPUs (AMD EPYC).", "r²SCAN single point with band energies (7 atoms, 600 k-points, bands at 732 k-points): 9 s on 16 vCPUs (AMD EPYC).", "r²SCAN single point with density of states (7 atoms, 225 k-points, 1,800-point k-mesh for the density of states): 10 s on 16 vCPUs (AMD EPYC).", "r²SCAN+SOC single point with density of states (7 atoms, 225 k-points, 1,800-point k-mesh for the density of states): 24 s on 16 vCPUs (AMD EPYC).", "Together these used 40 vCPU-minutes."]}}